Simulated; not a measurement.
{"formula": "Ba3LaAg4", "space_group": "P4/mmm", "property": "relaxed structure and formation energy", "method": {"name": "r²SCAN", "program": "dft", "known_error": "On alloys and other crystals with few anions or none in our tests, it missed measured formation enthalpies by 0.05 eV per atom and volumes by 1.5% on average. Its competing phases and elements may have used any of our builds. Put on one zero, their energies agreed within 0.13 meV per atom in nine of ten, but about one magnetic run in fifty ended in another state."}, "notes": ["A learned potential took the relaxation's first steps, and DFT finished it. No distortion of lower symmetry was looked for, except any that an order of spins or orbitals brings, so the crystal may be unstable against one.", "The hull is built from a list of measured and predicted phases of these elements, in the same method. Most of those were relaxed by a learned potential and then loosely by DFT, which in a few left the potential's cell as it was.", "In our tests the cohesive energies of 22 transition metals missed by 0.4 eV per atom on average, and a compound carries its elements' errors in proportion.", "The states at the Fermi level are averaged over about 0.1 eV.", "A label such as Ba1 counts that element's sites, in the structure's order.", "The formation energy is relative to bcc Ba, double hcp La and fcc Ag.", "Our list of phases has no other structure of this formula, so none was compared."], "values": {"formation_energy_eV_per_atom": -0.232, "energy_above_hull_meV_per_atom": 35, "cohesive_energy_eV_per_atom": 2.92, "band_gap_eV": 0.0, "states_at_fermi_level_per_eV_per_atom": 0.96, "unenhanced_sommerfeld_coefficient_mJ_per_K2_per_mol_of_atoms": 2.25, "density_g_per_cm3": 6.32, "volume_Å3_per_atom": 32.28, "magnetic_order": "none", "dimensions_of_bonding": 3, "is_polar": false, "nearest_neighbours_Å": {"Ag–Ag": 3.17, "La–Ag": 3.25, "Ba–Ag": 3.49}, "neighbours": {"Ba1": "8 Ag at 3.49 Å and 6 Ba (4 at 4.01 and 2 at 4.13 Å)", "Ba2": "8 Ag (4 at 3.52 and 4 at 3.67 Å), 1 La at 3.91 Å and 5 Ba (4 at 4.01 and 1 at 4.13 Å)", "La": "8 Ag at 3.25 Å, 2 Ba at 3.91 Å and 4 La at 4.01 Å", "Ag1": "8 Ba (4 at 3.49 and 4 at 3.52 Å)", "Ag2": "1 Ag at 3.17 Å, 4 La at 3.25 Å and 4 Ba at 3.67 Å"}, "lowest_mixture_of_other_formulas": [{"formula": "BaAg", "space_group": "Pnma", "share_of_atoms": 0.75, "formation_energy_eV_per_atom": -0.267, "structure_is_from": "the Materials Project"}, {"formula": "LaAg", "space_group": "Pnma", "share_of_atoms": 0.25, "formation_energy_eV_per_atom": -0.268, "structure_is_by_analogy": true}], "energy_above_that_mixture_meV_per_atom": 35}, "structure": {"cell": {"a": 4.008, "c": 16.073}, "sites": [["Ba", "1a", 0, 0, 0], ["Ba", "2g", 0, 0, 0.2568], ["La", "1b", 0, 0, 0.5], ["Ag", "2h", 0.5, 0.5, 0.1265], ["Ag", "2h", 0.5, 0.5, 0.4013]], "relaxed_in": "r²SCAN", "before_relaxation": {"source": "a calculated one from the Alexandria database", "space_group": "P4/mmm", "cell": {"a": 4.031, "c": 16.289}, "sites": [["Ba", "1a", 0, 0, 0], ["Ba", "2g", 0, 0, 0.2576], ["La", "1b", 0, 0, 0.5], ["Ag", "2h", 0.5, 0.5, 0.1278], ["Ag", "2h", 0.5, 0.5, 0.4009]]}}, "notes_on_the_results": {"notes": ["No lower state came from starting with parallel or opposed spins."]}, "run_times": {"relaxation_and_ground_state": ["The learned potential PET-MAD, first guess at the structure, which DFT may not use (8 atoms): 18 s on 4 vCPUs (AMD EPYC).", "r²SCAN single point, 10 runs: from 11 s (8 atoms, 144 k-points, light settings) to 38 s (16 atoms, 72 k-points, spin-polarised, light settings) on 4 vCPUs (AMD EPYC), summing to 3.6 min.", "r²SCAN single point (16 atoms, 72 k-points, spin-polarised, light settings): 16 s on 16 vCPUs (AMD EPYC).", "r²SCAN relaxation (8 atoms, 196 k-points, 4 steps): 10 s on 16 vCPUs (AMD EPYC).", "r²SCAN single point with band energies (8 atoms, 196 k-points, bands at 103 k-points): 8 s on 16 vCPUs (AMD EPYC).", "Together these used 25 vCPU-minutes."]}}